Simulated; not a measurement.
{"formula": "GdBiO3", "space_group": "Cm", "property": "electric field gradients and quadrupole couplings", "method": {"name": "r²SCAN", "program": "dft", "known_error": "In our tests on 74 crystals, none a known magnet or with a U, 83 quadrupole couplings lay typically 10% from the measured ones, but small ones can be far off, and in four salts with nearly degenerate d orbitals Fe's Mössbauer splittings were mostly 1.6 to 3 times too large."}, "notes": ["The gradients are for atoms at rest. Vzz is the tensor's principal value of largest size. A coupling is the size of eQVzz/h, for the isotope's tabulated quadrupole moment Q (Stone, IAEA, INDC(NDS)-0833, 2021, and for Bi arXiv:2503.19488). A site's number counts its element's sites in the structure's order. The gradients are calculated with harder PAW data than usual, which can change the gradients at elements other than Bi by about a tenth.", "Spin–orbit coupling is left out, which can move the gradients at and beside Gd and Bi. In our tests it moved some heavy elements' by next to nothing, and Bi's in Bi₂Se₃ by over half.", "The gradient at Gd is less sure than the known error says: in our tests on three metals, Gd's was 0.4 to 1.6 times the measured one.", "The gradients are those of the magnetic state, whose order, uneven filling of the orbitals or slight distortion can give a site a gradient or an asymmetry that the structure's symmetry forbids. Where it makes a site's atoms differ, the largest is given. An NQR line leaves out the hyperfine field of that order, which would split it.", "The remaining notes are on the crystal's structure and ground state.", "With spin–orbit coupling a gap in r²SCAN is usually too narrow, so it needn't be nearer the real one than the gap without.", "r²SCAN can choose the wrong magnetic order, or give one to a crystal that really has none."], "values": {"sites": {"Gd": {"Vzz_1e21_V_per_m2": 17.5, "asymmetry": 0.53, "isotope": "155Gd", "quadrupole_coupling_size_MHz": 537, "highest_NQR_line_MHz": 281}, "Bi1": {"Vzz_1e21_V_per_m2": -55.6, "asymmetry": 0.54, "Vzz_axis": "at 53° to its shortest bond (to O)", "isotope": "209Bi", "quadrupole_coupling_size_MHz": 568, "highest_NQR_line_MHz": 92.4}, "Bi2": {"Vzz_1e21_V_per_m2": -57.2, "asymmetry": 0.4, "Vzz_axis": "at 54° to its shortest bond (to O)", "isotope": "209Bi", "quadrupole_coupling_size_MHz": 584, "highest_NQR_line_MHz": 96.1}, "O1": {"Vzz_1e21_V_per_m2": 5.53, "asymmetry": 0.23, "isotope": "17O", "quadrupole_coupling_size_MHz": 3.43, "highest_NQR_line_MHz": 1.02}, "O2": {"Vzz_1e21_V_per_m2": 7.04, "asymmetry": 0.04, "isotope": "17O", "quadrupole_coupling_size_MHz": 4.36, "highest_NQR_line_MHz": 1.31}, "O3": {"Vzz_1e21_V_per_m2": 6.65, "asymmetry": 0.3, "isotope": "17O", "quadrupole_coupling_size_MHz": 4.12, "highest_NQR_line_MHz": 1.21}, "O4": {"Vzz_1e21_V_per_m2": 7.03, "asymmetry": 0.17, "isotope": "17O", "quadrupole_coupling_size_MHz": 4.35, "highest_NQR_line_MHz": 1.3}}}, "structure": {"cell": {"a": 8.934, "b": 8.694, "c": 4.452, "beta": 89.48}, "sites": [["Gd", "4b", 0, 0.2441, 0], ["Bi", "2a", 0.1872, 0, 0.5162], ["Bi", "2a", 0.7133, 0, 0.64], ["O", "2a", 0.1074, 0, 0.9812], ["O", "2a", 0.4974, 0, 0.856], ["O", "4b", 0.0345, 0.1859, 0.4924], ["O", "4b", 0.2593, 0.3202, 0.9395]], "relaxed_in": "r²SCAN", "starting_structure": "a calculated one from the Alexandria database"}, "ground_state": {"method": "r²SCAN", "program": "dft", "energy_above_hull_meV_per_atom": 72, "magnetic_order": "antiferromagnetic"}, "notes_on_the_results": {"notes": ["By Löwdin's projections, Bi1's p orbital along the axis of Vzz holds 0.74 electrons, and the two across it 0.52 each on average; Bi2's p orbital along the axis of Vzz holds 0.73 electrons, and the two across it 0.52 each on average. These counts move charge from anions to cations, so they compare only between sites with like neighbours, and to about 0.03 electron. In our tests such counts followed large changes of a gradient, but not always those of about 10%.", "The remaining notes are on the crystal's structure and ground state.", "Without spin–orbit coupling, a wide gap in r²SCAN of an oxide of Bi is typically within about 10% of the measured edge of absorption."]}, "run_times": {"this_property": ["r²SCAN single point with electric field gradients (20 atoms, 108 k-points, spin-polarised, 800 eV cutoff): 84 s on 16 vCPUs (AMD EPYC).", "r²SCAN single point (20 atoms, 108 k-points, spin-polarised): 41 s on 16 vCPUs (AMD EPYC).", "Together these used 33 vCPU-minutes."]}}